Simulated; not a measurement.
{"formula": "CaIrF6·2H2O", "space_group": "P2_1/c", "property": "effective masses", "method": {"name": "r²SCAN without spin–orbit coupling or phonons, as the bare bands' conductivity masses, averaged over each edge's carriers at 300 K", "program": "The DFT code and BoltzTraP2 26.3.1"}, "notes": ["A carrier's mass is the harmonic mean over directions.", "The distance to the next band is the least at one k-point, among the states within 0.1 eV of the edge.", "Spin–orbit coupling on its heavy atoms can change the masses markedly.", "The moments are held in their order, which a real crystal may have lost at 300 K. Another order, even of nearly the same energy, can halve or double a heavy mass.", "Values are capped at 50 mₑ. A heavier mass is only rough, and the interpolation's noise can make it far too light.", "Coordinates of k are in the reciprocal axes of the conventional cell.", "The remaining notes are on the crystal's structure and ground state.", "The magnetic orders were compared without spin–orbit coupling, which is strong on Ir, and can change which is lowest.", "r²SCAN can choose the wrong magnetic order, or give one to a crystal that really has none."], "caution": "Some of these results are doubtful; see the notes after them.", "values": {"electron_mass_mₑ": "over 50", "electron_masses_by_direction_mₑ": {"along b": 44, "across that direction": "over 50"}, "electron_density_of_states_mass_mₑ": 25, "effective_density_of_conduction_states_at_300_K_per_cm3": 3.2e+21, "conduction_bottom_at": "zone-boundary point k = (0.5, 0, 0)", "distance_to_the_next_conduction_band_of_its_spin_eV": 0.0, "hole_mass_mₑ": 13, "hole_masses_by_direction_mₑ": {"along a": 6.2, "along b": 14, "normal to the ab plane": "over 50"}, "hole_density_of_states_mass_mₑ": 9.1, "effective_density_of_valence_states_at_300_K_per_cm3": 6.9e+20, "valence_top_at": "zone-boundary point k = (0.5, 0, 0)", "distance_to_the_next_valence_band_of_its_spin_eV": 0.0}, "structure": {"cell": {"a": 5.871, "b": 9.421, "c": 11.571, "beta": 110.61}, "sites": [["Ca", "4e", 0.2191, 0.1783, 0.0496], ["Ir", "4e", 0.1355, 0.5395, 0.2322], ["O", "4e", 0.1997, 0.5812, 0.584], ["O", "4e", 0.4613, 0.7054, 0.0097], ["H", "4e", 0.2267, 0.5946, 0.6716], ["H", "4e", 0.3115, 0.6464, 0.5651], ["H", "4e", 0.3465, 0.65, 0.9426], ["H", "4e", 0.5115, 0.6445, 0.0816], ["F", "4e", 0.0011, 0.6707, 0.3193], ["F", "4e", 0.0024, 0.6475, 0.0835], ["F", "4e", 0.1826, 0.5585, 0.8132], ["F", "4e", 0.2715, 0.0663, 0.8833], ["F", "4e", 0.2758, 0.0943, 0.6518], ["F", "4e", 0.4469, 0.6462, 0.2757]], "relaxed_in": "r²SCAN", "starting_structure": "a measured one from the Crystallography Open Database"}, "ground_state": {"method": "r²SCAN", "program": "dft", "energy_above_hull_meV_per_atom": 95, "magnetic_order": "antiferromagnetic", "kind_of_order_is_decided_in_this_method": false}, "notes_on_the_results": {"notes": ["Electrons, whose edge lies at the zone-boundary point k = (0.5, 0, 0): 44.1 mₑ along b and over 2000 across that direction, with a harmonic mean of 130. Their density-of-states mass, with all bands and valleys, is 25.3 mₑ. At the edge's own wavevector, the next band of its spin lies 0.04 eV higher. Among the states within 0.1 eV of the edge, that vertical distance falls to zero.", "Holes, whose edge lies at the zone-boundary point k = (0.5, 0, 0): 6.19 mₑ along a, 14.5 along b and over 2400 normal to the ab plane, with a harmonic mean of 13.0. Their density-of-states mass, with all bands and valleys, is 9.15 mₑ. At the edge's own wavevector, the next band of its spin lies 0.09 eV lower. Among the states within 0.1 eV of the edge, that vertical distance falls to zero.", "The gap of these bands, 0.60 eV, is well under HSE06's, 2.21, so their edges may be other states than the real ones, or have other shapes.", "The remaining notes are on the crystal's structure and ground state.", "The magnetic order is undecided, since the lowest states are too close to rank with confidence.", "Without a U, the gap in r²SCAN of a compound with moments on an open d shell can be several times too narrow."], "on_the_method": {"known_error": "We have no test on magnets or on bands as narrow as its electrons' and holes', whose masses depend strongly on the functional, and whose real carriers often hop as small polarons."}}, "run_times": {"this_property": ["r²SCAN single point with band energies, 4 runs (56 atoms, 72 k-points, spin-polarised): from 1.9 min (bands at 32 k-points) to 8.6 min (bands at 320 k-points) on 16 vCPUs (AMD EPYC), summing to 21 min.", "BoltzTraP2, band interpolation and Boltzmann transport (56 atoms, 20 bands, 81 irreducible k-points): 5 s on 4 vCPUs (AMD EPYC).", "Together these used 5.6 vCPU-hours."]}}